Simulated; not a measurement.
{"material": "amorphous Al₄₄Si₂₆B₁₈Mg₁₂ oxynitride with 8% N", "family": "silicate glasses and oxynitrides", "design": {"base": "Al", "second": "Mg", "second_percent": 12, "third": "Si", "third_percent": 26, "fourth": "B", "fourth_percent": 18, "nitrogen": 8}, "nominal_atomic_percent": {"Al": 17.53, "B": 7.17, "Mg": 4.78, "N": 4.81, "O": 55.34, "Si": 10.36}, "method": "One cell of this glass, which learned potentials quenched from the melt and DFT then relaxed. One cell's values scatter about the glass's. Springs kept the hot anions from pairing. So fast a quench leaves more disorder than a real glass has, and the composition may really crystallise or unmix. VASP then calculated the cells in r²SCAN+rVV10 at one k-point, without spin. A cell counts as relaxed if no force is over 0.15 eV/Å. A learned potential proposes how the ions follow a strain or a field, and directions in which it slides are pinned. That can leave one cell's modulus a fifth too high. The moduli are Voigt's averages, an upper bound. Neighbours are counted within 1.32 times the cation's usual distance to its three nearest anions, and their means are over the cations. The mean bond length averages each kind of bond's median. The formation energy is from the elements' crystals and molecules, whose runs had their own cutoff and k-meshes, with no correction. The electrons' responses are plain r²SCAN's. The spectrum is of independent electrons on a finer mesh, with the empty bands raised by HSE06's shift. Tauc's line is fitted where α is 30,000 to 200,000 per cm, and no gap is given where it ends well below the cells' lowest transitions. The index is at 633 nm, from ε∞ in a finite field, with that spectrum's dispersion.", "check_against_measurements": {"summary": "Against measurements on dense films and bulk glasses of oxides and oxynitrides, this method's mean error, and its root-mean-square error in a change, were: density 1% low and 5% (45 cases); Young's modulus 18% low and 21% (29 cases); index 1% high and 3% (34 cases); dielectric constant κ 3% low and 37% (76 cases); Tauc gap 13% low and 23% (31 cases, and 1 with no value). Over amorphous materials of all sorts, they were 1% high and 2% for 50 bond lengths, and 1% high and 13% for 53 coordination numbers. No formation energy or thermal conductivity was compared.", "properties": {"density": {"bar": "met", "least_change_taken_as_resolved": "12%"}, "Young's modulus": {"bar": "missed, with an error in a change of 21% (23% among films), against a bar of 11% and 64% for predicting no change", "least_change_taken_as_resolved": "26%"}, "refractive index": {"bar": "missed, with an error in a change of 4.1% among films, against a bar of 3.5% and 19% for predicting no change", "least_change_taken_as_resolved": "7%"}, "dielectric constant κ": {"bar": "missed, with an error in a change of 37% (45% among films), against a bar of 15% and 90% for predicting no change", "least_change_taken_as_resolved": "45%"}, "Tauc gap": {"bar": "missed, with an error in a change of 23%, against a bar of 9% and 39% for predicting no change", "least_change_taken_as_resolved": "26%"}, "mean bond length": {"bar": "missed, with an error in a change of 2.7% among films, against a bar of 2% and 22% for predicting no change", "least_change_taken_as_resolved": "4%"}, "mean coordination number": {"bar": "missed, with an error in a change of 13% (15% among films), against a bar of 10% and 69% for predicting no change", "least_change_taken_as_resolved": "17%"}}}, "atoms_in_the_cell": {"Al": 17, "B": 7, "Mg": 5, "N": 4, "O": 55, "Si": 10}, "density_g_per_cm3": 2.787, "youngs_modulus_gpa": 100.486, "mean_coordination": 4.205, "mean_bond_length_angstrom": 1.757, "formation_energy_ev_per_atom": -2.877, "bulk_modulus_gpa": 79.641, "shear_modulus_gpa": 38.957, "failures": [], "structure_from_the_learned_potential": {"cubic_cell_side_angstrom": 10.39, "positions_angstrom": {"Al": [[3.146, 2.106, 9.503], [0.367, 4.126, 0.063], [1.08, 1.27, 1.099], [9.447, 3.621, 7.7], [5.259, 4.655, 10.112], [3.2, 0.37, 5.148], [1.363, 7.794, 8.46], [4.751, 5.307, 6.8], [6.563, 7.596, 8.955], [6.811, 7.631, 6.407], [1.412, 5.544, 6.85], [10.022, 0.499, 7.574], [7.933, 4.508, 0.043], [3.085, 3.587, 1.634], [6.79, 10.381, 6.609], [1.944, 6.53, 1.869], [5.473, 9.08, 3.836]], "B": [[5.909, 1.026, 9.25], [0.015, 9.648, 9.862], [5.696, 1.342, 4.269], [7.836, 9.76, 2.587], [2.294, 0.341, 7.608], [8.928, 7.805, 9.311], [0.866, 1.448, 3.805]], "Mg": [[8.811, 5.726, 5.399], [9.384, 3.447, 2.568], [6.454, 7.426, 1.471], [0.104, 9.228, 2.374], [0.762, 2.972, 5.61]], "N": [[9.449, 0.257, 9.338], [10.263, 8.286, 9.385], [4.358, 5.509, 5.046], [1.183, 9.841, 7.154]], "O": [[8.61, 7.737, 5.86], [1.849, 4.552, 5.42], [7.876, 3.521, 6.975], [3.103, 3.668, 3.341], [10.148, 4.883, 6.685], [4.651, 1.221, 9.468], [9.437, 5.256, 3.573], [8.265, 6.843, 8.643], [6.595, 3.664, 9.308], [3.401, 0.614, 6.85], [1.829, 1.421, 4.795], [0.838, 9.99, 0.506], [2.804, 9.057, 4.986], [6.849, 6.218, 5.262], [1.572, 3.644, 9.182], [2.965, 8.294, 8.919], [8.163, 7.28, 2.316], [6.426, 1.243, 5.366], [7.905, 8.541, 10.097], [4.636, 0.359, 4.063], [5.883, 2.248, 3.265], [6.751, 8.955, 7.739], [2.036, 0.996, 8.761], [0.236, 8.934, 4.77], [0.33, 7.254, 2.091], [2.377, 6.221, 3.475], [5.37, 7.386, 3.277], [6.76, 0.559, 10.206], [2.663, 2.047, 0.864], [6.52, 9.548, 2.481], [10.268, 2.17, 7.153], [1.921, 4.892, 1.031], [4.896, 3.799, 1.313], [3.88, 3.73, 9.422], [5.335, 8.045, 10.221], [0.098, 2.707, 1.107], [5.272, 3.667, 7.04], [6.604, 5.76, 0.214], [5.759, 6.606, 7.591], [6.236, 9.012, 5.393], [3.108, 5.214, 7.486], [10.272, 2.37, 3.954], [8.58, 9.669, 3.744], [3.888, 5.958, 9.843], [8.722, 10.294, 6.337], [6.529, 1.372, 7.957], [0.967, 0.589, 2.749], [6.282, 4.913, 3.167], [9.444, 5.215, 1.021], [7.563, 3.41, 1.54], [1.363, 6.016, 8.828], [8.626, 10.174, 1.514], [9.281, 3.964, 9.388], [2.981, 7.7, 1.126], [1.37, 7.326, 6.62]], "Si": [[6.162, 3.541, 2.352], [9.057, 9.129, 5.209], [2.941, 4.976, 4.294], [2.68, 4.917, 9.07], [3.768, 7.627, 10.125], [9.386, 6.29, 2.304], [6.555, 3.088, 7.741], [5.669, 6.021, 4.169], [8.152, 10.192, 10.293], [1.479, 8.775, 5.839]]}}, "structure_relaxed_by_dft": {"cubic_cell_side_angstrom": 10.372, "positions_angstrom": {"Al": [[3.123, 2.106, 9.481], [0.362, 4.118, 0.064], [1.079, 1.265, 1.105], [9.432, 3.612, 7.686], [5.247, 4.66, 10.087], [3.202, 0.376, 5.133], [1.362, 7.781, 8.427], [4.743, 5.29, 6.785], [6.561, 7.561, 8.96], [6.796, 7.614, 6.404], [1.414, 5.527, 6.84], [10.013, 0.492, 7.558], [7.919, 4.514, 0.031], [3.082, 3.581, 1.62], [6.787, 10.357, 6.608], [1.934, 6.525, 1.864], [5.444, 9.07, 3.833]], "B": [[5.889, 1.02, 9.234], [0.026, 9.621, 9.847], [5.709, 1.355, 4.27], [7.819, 9.747, 2.588], [2.298, 0.325, 7.593], [8.926, 7.773, 9.298], [0.854, 1.447, 3.809]], "Mg": [[8.791, 5.708, 5.391], [9.353, 3.436, 2.575], [6.436, 7.428, 1.473], [0.099, 9.215, 2.371], [0.751, 2.971, 5.602]], "N": [[9.441, 0.251, 9.32], [10.254, 8.258, 9.371], [4.349, 5.495, 5.034], [1.187, 9.806, 7.134]], "O": [[8.6, 7.715, 5.859], [1.851, 4.532, 5.416], [7.862, 3.519, 6.96], [3.099, 3.651, 3.328], [10.131, 4.87, 6.669], [4.629, 1.223, 9.437], [9.41, 5.249, 3.564], [8.258, 6.807, 8.637], [6.579, 3.662, 9.291], [3.413, 0.594, 6.838], [1.823, 1.423, 4.797], [0.837, 9.965, 0.517], [2.811, 9.04, 4.962], [6.838, 6.205, 5.256], [1.565, 3.629, 9.161], [2.956, 8.287, 8.899], [8.144, 7.29, 2.317], [6.443, 1.236, 5.363], [7.894, 8.52, 10.082], [4.64, 0.376, 4.06], [5.897, 2.272, 3.276], [6.742, 8.927, 7.736], [2.023, 0.99, 8.74], [0.237, 8.904, 4.748], [0.328, 7.249, 2.091], [2.36, 6.197, 3.466], [5.346, 7.382, 3.268], [6.745, 0.554, 10.188], [2.658, 2.043, 0.863], [6.502, 9.534, 2.486], [10.249, 2.162, 7.139], [1.92, 4.891, 1.016], [4.884, 3.807, 1.306], [3.867, 3.728, 9.416], [5.326, 8.044, 10.208], [0.098, 2.705, 1.119], [5.253, 3.648, 7.022], [6.592, 5.775, 0.197], [5.751, 6.583, 7.583], [6.221, 8.992, 5.388], [3.108, 5.205, 7.475], [10.233, 2.364, 3.96], [8.563, 9.661, 3.745], [3.885, 5.959, 9.825], [8.714, 10.269, 6.333], [6.52, 1.367, 7.942], [0.958, 0.587, 2.752], [6.27, 4.94, 3.127], [9.425, 5.221, 1.009], [7.551, 3.416, 1.52], [1.356, 6.003, 8.805], [8.612, 10.165, 1.517], [9.262, 3.95, 9.371], [2.979, 7.692, 1.133], [1.375, 7.301, 6.597]], "Si": [[6.152, 3.549, 2.34], [9.042, 9.107, 5.2], [2.936, 4.956, 4.286], [2.672, 4.912, 9.061], [3.761, 7.627, 10.109], [9.364, 6.289, 2.299], [6.54, 3.078, 7.724], [5.655, 6.019, 4.159], [8.141, 10.174, 10.275], [1.483, 8.745, 5.813]]}}, "run_times": ["melt and quench on the learned potential PET-MAD-S 1.6 (with VASP's single points, to correct its pressure), 6 runs (98 to 103 atoms): 7,076 to 9,046 s each on 4 vCPUs (AMD EPYC).", "r²SCAN+rVV10 relaxation in VASP, 6 runs (98 to 103 atoms): 177 to 551 s each on 16 vCPUs (AMD EPYC, Intel Xeon).", "r²SCAN response to a field in VASP, 4 runs (100 to 103 atoms): 609 to 1,203 s each on 16 vCPUs (AMD EPYC).", "r²SCAN+rVV10 force constants in VASP, 4 runs (100 to 103 atoms): 309 to 606 s each on 16 vCPUs (AMD EPYC, Intel Xeon).", "r²SCAN+rVV10 elastic constants in VASP, 6 runs (98 to 103 atoms): 553 to 828 s each on 16 vCPUs (AMD EPYC, Intel Xeon).", "HSE06 levels in VASP, 4 runs (100 to 103 atoms): 75 to 132 s each on 16 vCPUs (AMD EPYC, Intel Xeon).", "r²SCAN optical spectrum in VASP, 4 runs (100 to 103 atoms): 277 to 715 s each on 16 vCPUs (AMD EPYC, Intel Xeon)."]}